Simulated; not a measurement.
{"formula": "KZnF3", "space_group": "Pm-3m", "property": "elastic stiffness", "method": {"name": "r²SCAN, from the stresses under strains of about 1% with the atoms relaxed, at 0 K", "program": "dft", "known_error": "In our tests of r²SCAN on semiconductors and insulators without moments, the bulk modulus was typically 6% from the measured one (167 crystals), and the shear modulus 4%, mostly too high (57)."}, "notes": ["The constants are the independent ones, in Voigt's notation.", "The first three moduli are a polycrystal's, as Hill's means of Reuss's and Voigt's bounds, and they give the sound speeds and the Debye temperature. The hydrostatic bulk modulus is a single crystal's, in the limit of zero pressure. The minimum conductivity is Cahill's estimate of what vibrations alone would carry in the same solid fully disordered, at high temperature, and isn't the crystal's.", "An elastically stable crystal can still have unstable vibrations.", "The remaining notes are on the crystal's structure and ground state.", "The gap of a halide in r²SCAN is typically 25 to 35% too narrow, by our tests."], "structure": {"cell": {"a": 4.046}, "sites": [["K", "1a", 0, 0, 0], ["Zn", "1b", 0.5, 0.5, 0.5], ["F", "3c", 0, 0.5, 0.5]], "relaxed_in": "r²SCAN", "starting_structure": "a measured one from the Crystallography Open Database"}, "values": {"bulk_modulus_GPa": 84.7, "shear_modulus_GPa": 39.9, "young_modulus_GPa": 103, "poisson_ratio": 0.3, "elastically_stable": true, "elastic_constants_GPa": {"C11": 145, "C12": 54.7, "C44": 36.9}, "density_g_per_cm3": 4.05, "hydrostatic_bulk_modulus_GPa": 84.7, "bulk_modulus_bounds_GPa": [84.7, 84.7], "shear_modulus_bounds_GPa": [39.7, 40.1], "universal_anisotropy_index": 0.05, "bulk_over_shear_modulus": 2.12, "young_moduli_along_x_y_z_GPa": [114, 114, 114], "linear_compressibilities_along_x_y_z_per_TPa": [3.94, 3.94, 3.94], "longitudinal_sound_speed_km_per_s": 5.84, "transverse_sound_speed_km_per_s": 3.14, "mean_sound_speed_km_per_s": 3.51, "debye_temperature_K": 441, "minimum_lattice_thermal_conductivity_W_per_m_K": 1.2}, "measured": ["The measured bulk modulus is 80 GPa, at room temperature, from the elastic constants, on a single crystal (assessed by Jones, thesis, 1976).", "The measured isotropic shear modulus is 39.2 GPa, at room temperature, from the elastic constants, on a single crystal (assessed by Jones, thesis, 1976).", "The measured elastic constants are C₁₁ = 134.5 GPa, C₁₂ = 52.7 GPa and C₄₄ = 38.1 GPa, at room temperature (quoted by Vaitheeswaran et al., Journal of Physics: Condensed Matter, 2016).", "Crystals usually soften as they warm, so a modulus that is measured at room temperature tends to lie below the true one at 0 K.", "Measured: Debye temperature 437.3 K (cubic perovskite, 295 K, from elastic constants, from Hill-average sound velocities, ultrasonic pulse).", "Measured: Debye temperature 438 K (295 K, from elastic constants, VRH average of room-temperature elastic constants of Rousseau et al.).", "Measured: Poisson's ratio 0.289 (perovskite, 295 K, Hill average of measured single-crystal constants, ultrasonic pulse).", "Measured: bulk modulus 79.97 GPa (perovskite, 295 K, adiabatic, ultrasonic pulse).", "Measured: bulk modulus 79.97 GPa (cubic perovskite, 295 K, adiabatic, from single-crystal elastic constants, ultrasonic pulse).", "Measured: density 4.024 g/cm³ (cubic perovskite, 295 K, X-ray density).", "Measured: density 4.02 g/cm³ (perovskite).", "Measured: longitudinal speed of sound 5.733 km/s (cubic perovskite, 295 K, isotropic Hill average of measured single-crystal elastic constants, ultrasonic pulse).", "Measured: longitudinal speed of sound 5.733 km/s (perovskite, 295 K, Hill average of measured single-crystal constants, ultrasonic pulse).", "Measured: shear modulus 39.2 GPa (cubic perovskite, 295 K, Hill average of measured single-crystal elastic constants, ultrasonic pulse).", "Measured: transverse speed of sound 3.121 km/s (perovskite, 295 K, Hill average of measured single-crystal constants, ultrasonic pulse).", "Measured: transverse speed of sound 3.121 km/s (cubic perovskite, 295 K, isotropic Hill average of measured single-crystal elastic constants, ultrasonic pulse)."], "ground_state": {"method": "r²SCAN", "program": "dft", "energy_above_hull_meV_per_atom": 0, "magnetic_order": "none"}, "run_times": {"this_property": ["r²SCAN relaxation in a fixed cell for the elastic constants, 2 runs (5 atoms, 256 k-points, 1 step): 6 to 7 s each on 4 vCPUs (Intel Xeon 6975P-C)."]}}